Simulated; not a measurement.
{"formula": "Zr2Ti3Sn4", "space_group": "P2_1/c", "property": "relaxed structure and formation energy", "method": {"name": "r²SCAN", "program": "dft", "known_error": "On alloys and other crystals with few anions or none in our tests, it missed measured formation enthalpies by 0.05 eV per atom and volumes by 1.5% on average. Its competing phases and elements may have used any of our builds. Put on one zero, their energies agreed within 0.13 meV per atom in nine of ten, but about one magnetic run in fifty ended in another state."}, "notes": ["A learned potential took the relaxation's first steps, and DFT finished it. No distortion of lower symmetry was looked for, except any that an order of spins or orbitals brings, so the crystal may be unstable against one.", "The values with spin–orbit coupling rest on a further run, with no atom moved. All the others leave it out.", "The hull is built from a list of measured and predicted phases of these elements, in the same method. Most of those were relaxed by a learned potential and then loosely by DFT, which in a few left the potential's cell as it was.", "In our tests the cohesive energies of 22 transition metals missed by 0.4 eV per atom on average, and a compound carries its elements' errors in proportion.", "The states at the Fermi level are averaged over about 0.1 eV.", "A label such as Ti1 counts that element's sites, in the structure's order.", "Our list of phases has no other structure of this formula, so none was compared.", "r²SCAN puts grey tin, the reference for Sn, about 0.1 eV per atom too far below white tin, the metal (against the real difference in Mehl et al., arXiv:2010.07168). So a metal's formation energy can be about 0.1 eV too high for each Sn atom, as our fit to measured intermetallics also finds, with a wide scatter. That changes its energy above the hull only where elemental Sn is a competing phase."], "structure": {"cell": {"a": 7.389, "b": 7.385, "c": 7.268, "beta": 110.54}, "sites": [["Zr", "4e", 0.3154, 0.1701, 0.4505], ["Ti", "2a", 0, 0, 0], ["Ti", "4e", 0.2498, 0.6676, 0.2552], ["Sn", "4e", 0.0089, 0.1387, 0.6421], ["Sn", "4e", 0.4153, 0.5398, 0.655]], "relaxed_in": "r²SCAN", "before_relaxation": {"source": "a guess, made by putting other elements into another crystal's structure, and relaxing or resizing it with learned potentials", "space_group": "P2_1/c", "cell": {"a": 7.382, "b": 7.389, "c": 7.281, "beta": 110.49}, "sites": [["Zr", "4e", 0.3144, 0.1712, 0.4517], ["Ti", "2a", 0, 0, 0], ["Ti", "4e", 0.25, 0.663, 0.2555], ["Sn", "4e", 0.0073, 0.14, 0.6423], ["Sn", "4e", 0.4137, 0.5411, 0.6561]]}}, "values": {"formation_energy_eV_per_atom": -0.506, "energy_above_hull_meV_per_atom": 0, "cohesive_energy_eV_per_atom": 4.78, "band_gap_eV": 0.0, "states_at_fermi_level_per_eV_per_atom": 0.7, "unenhanced_sommerfeld_coefficient_mJ_per_K2_per_mol_of_atoms": 1.66, "density_g_per_cm3": 7.16, "volume_Å3_per_atom": 20.63, "magnetic_order": "none", "formation_energy_with_spin_orbit_eV_per_atom": -0.508, "band_gap_with_spin_orbit_eV": 0.0, "states_at_fermi_level_with_spin_orbit_per_eV_per_atom": 0.7, "dimensions_of_bonding": 3, "is_polar": false, "nearest_neighbours_Å": {"Ti–Sn": 2.69, "Zr–Sn": 2.93}, "neighbours": {"Zr": "7 Sn at 2.93 to 3.20 Å, 4 Ti (1 at 3.39, 2 at 3.48 and 1 at 3.52 Å) and 1 Zr at 3.59 Å", "Ti1": "6 Sn (2 at 2.82, 2 at 2.85 and 2 at 2.89 Å), 4 Ti (2 at 3.23 and 2 at 3.24 Å) and 4 Zr (2 at 3.48 and 2 at 3.52 Å)", "Ti2": "6 Sn at 2.69 to 2.89 Å, 2 Ti at 3.23 and 3.24 Å and 2 Zr at 3.39 and 3.48 Å", "Sn1": "5 Ti at 2.69 to 2.86 Å, 1 Sn at 2.88 Å and 3 Zr (1 at 2.93, 1 at 3.06 and 1 at 3.20 Å)", "Sn2": "4 Ti (1 at 2.71, 1 at 2.79 and 2 at 2.89 Å), 4 Zr at 2.94 to 3.20 Å and 1 Sn at 2.99 Å"}, "lowest_mixture_of_other_formulas": [{"formula": "ZrTi6Sn6", "space_group": "P6/mmm", "share_of_atoms": 0.637, "formation_energy_eV_per_atom": -0.435, "structure_is_from": "Alexandria"}, {"formula": "Zr5Sn4", "space_group": "P6_3/mcm", "share_of_atoms": 0.206, "formation_energy_eV_per_atom": -0.65, "structure_is_from": "the Materials Project"}, {"formula": "Zr3Ti2Sn3", "space_group": "P6_3/mcm", "share_of_atoms": 0.157, "formation_energy_eV_per_atom": -0.59, "structure_is_by_analogy": true}], "energy_above_that_mixture_meV_per_atom": -3}, "notes_on_the_results": {"notes": ["The formation energy is relative to ω-Zr (lower in r²SCAN than its usual form), ω-Ti (lower in r²SCAN than its usual form) and grey Sn.", "The relaxed crystal is itself among the listed phases, one built by analogy with a form of Zr₂Ti₃Ge₄.", "No lower state came from starting with parallel or opposed spins."]}, "run_times": {"relaxation_and_ground_state": ["The learned potential PET-MAD, first guess at the structure, which DFT may not use (18 atoms): 11 s on 4 vCPUs (AMD EPYC).", "r²SCAN single point (18 atoms, 24 k-points, spin-polarised): 37 s on 4 vCPUs (AMD EPYC).", "r²SCAN single point, 12 runs: from 7 s (18 atoms, 96 k-points, light settings) to 40 s (18 atoms, 96 k-points, spin-polarised, light settings) on 16 vCPUs, summing to 4.4 min.", "r²SCAN relaxation (18 atoms, 5×5×5 k-mesh, 5 steps): 21 s on 16 vCPUs (AMD EPYC).", "r²SCAN single point with band energies (18 atoms, 128 k-points, bands at 199 k-points): 30 s on 16 vCPUs (AMD EPYC).", "r²SCAN single point with density of states (18 atoms, 48 k-points, 384-point k-mesh for the density of states): 22 s on 16 vCPUs (AMD EPYC).", "r²SCAN+SOC single point with density of states (18 atoms, 48 k-points, 384-point k-mesh for the density of states): 64 s on 16 vCPUs (AMD EPYC).", "Together these used 1.8 vCPU-hours."]}}